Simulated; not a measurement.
{"formula": "Cs5CuO2Se", "space_group": "P4/mmm", "property": "band gap under pressure", "method": {"name": "r²SCAN+rVV10, from cells of slightly less and more volume with the shape and atoms relaxed, at 0 K", "program": "dft", "known_error": "In our tests of r²SCAN on nine mostly stiff crystals without moments, the gap's dE/d ln V was on average 1.0 eV from the measured one and its dE/dP 7 meV per GPa, though a soft crystal's error per GPa can be many times that."}, "notes": ["The remaining notes are on the crystal's structure and ground state.", "r²SCAN binds monovalent Cu in oxides too weakly against divalent Cu and the metal, by about 0.1 eV for each Cu atom in our test against measurement. So it makes Cu₂O unstable against CuO and Cu, though the real one is stable.", "r²SCAN+rVV10 puts Cu's and Ag's filled d levels too high, so such a compound's gap is typically 0.6 to 1.1 eV too narrow, and can close."], "caution": "Some of these results are doubtful; see the notes after them.", "structure": {"cell": {"a": 5.816, "c": 9.361}, "sites": [["Cs", "1a", 0, 0, 0], ["Cs", "4i", 0, 0.5, 0.2635], ["Cu", "1b", 0, 0, 0.5], ["O", "2g", 0, 0, 0.3098], ["Se", "1c", 0.5, 0.5, 0]], "relaxed_in": "r²SCAN+rVV10", "starting_structure": "a calculated one, made by putting other elements into a structure from the Materials Project or the Crystallography Open Database and relaxing it with the learned potential PET-OMat"}, "values": {"gap_slope_with_pressure_meV_per_GPa": 39.6, "gap_slope_with_log_volume_eV": -0.92, "least_direct_gap_slope_with_log_volume_eV": -0.91, "hydrostatic_bulk_modulus_GPa": 23.2}, "ground_state": {"method": "r²SCAN+rVV10", "program": "dft", "energy_above_hull_meV_per_atom": 9, "band_gap_eV": 0.9, "magnetic_order": "none"}, "notes_on_the_results": {"notes": ["With 2% less and more volume (steps of 0.02 in ln V), and the shape and atoms relaxed, the pressure changes by +0.49 and −0.44 GPa, which is a bulk modulus of 23.2 GPa. Each 1% of volume changes a by 0.38% and c by 0.24%.", "The r²SCAN+rVV10 gap changes by +18 meV when squeezed and by −19 meV when stretched, so dE/d ln V is −0.92 eV and dE/dP is 39.6 meV per GPa.", "The least direct gap changes by +17 meV when squeezed and by −19 meV when stretched, so its dE/d ln V is −0.91 eV and its dE/dP is 39.1 meV per GPa.", "A slope of under 1 eV in the volume is within the method's error, so even its sign is unsure."]}, "run_times": {"this_property": ["r²SCAN+rVV10 relaxation in a fixed cell, 5 runs (9 atoms, 128 k-points): from 4 s (1 step) to 7 s (2 steps) on 16 vCPUs, summing to 27 s.", "r²SCAN+rVV10 single point with band energies (9 atoms, 72 k-points, bands at 15 k-points): 6 s on 4 vCPUs (AMD EPYC).", "r²SCAN+rVV10 single point with band energies, 2 runs (9 atoms, bands at 46 k-points): 6 s (72 k-points) and 7 s (64 k-points) on 16 vCPUs (Intel Xeon).", "Together these used 11 vCPU-minutes."]}}